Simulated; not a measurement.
{"material": "amorphous Al₂Hf₂O₇ on monolayer MoS₂", "family": "amorphous insulators on monolayer channels", "design": {"channel": "MoS2", "host": "Hf", "guest": "Al", "share": 0.5, "nitrogen": 0}, "what": "one periodic stack of amorphous Al₂Hf₂O₇ and monolayer MoS₂, with two interfaces", "formula": "Al22Hf22Mo12H8O81S24", "method": "A stack is periodic, with one perfect trigonal prismatic sheet of 12 formula units between the two faces of a film of the insulator. The film was melted and quenched alone by the learned potential PET-MAD, with every mass set to 25 u, and four hydrogens on each face, which extra anions balance (two H₂O in an oxide). Restraints kept it within 21 Å, the anions apart, and each hydrogen on an anion near its face. That potential, with D3's dispersion, laid the sheet on the film and set the stack's height. Then r²SCAN+rVV10 relaxed its atoms for up to about eight steps at Γ, and r²SCAN at one other k-point lined up the sheet and the film's middle by the potentials at their atoms. The insulator's edges are medians over 6 cells of the glass alone, which PET-MAD quenched and r²SCAN relaxed. They are from PBE0 with 1/ε∞ of exact exchange, in one snapshot of PET-MAD's zero-point and 300 K vibrations. The sheet is cut from the 2H crystal, as r²SCAN+rVV10 relaxes that. Its edges are the free sheet's in HSE06, each moved as spin–orbit coupling moves r²SCAN's. The code is our DFT code, but for the crystal, the spin–orbit shifts and the glass's ε∞, which are VASP's.", "check_against_measurements": {"summary": "This method failed its check, against 20 barriers for holes by photoemission on MoS₂ and WS₂ of one or more layers. A change of insulator was 1.31 eV off (root mean square), where 0.5 was allowed and predicting no change gives 1.28. The values were 1.0 eV off, and the worst, one each of TiO₂ and ZnO, 2.5 eV. Three changes of channel on silica were 0.95 eV off, against 0.57. Six conduction edges by internal photoemission were from 0.4 eV too low to 1.4 eV too high. These figures are from before hydrogen was tethered to the anions in the melt. The channel's gap, which the barrier for electrons subtracts, is unchecked, as are the density, the permittivity and the bonds.", "properties": {}}, "caveats": ["The barriers rest on the dipoles of the film's faces, which the potential and the assumed amount of hydrogen set, and the standard errors leave that out. The potential feels no long-range field, and nothing keeps a film unpolarised. So a stack's barriers are for the film's middle, between faces whose own can differ by 2 eV. An insulator that is grown on a sheet may meet it quite differently, and its screening of the sheet's gap isn't included.", "A stack has a gap if r²SCAN gives it over 0.3 eV at its one k-point. The others are averaged in, and the mean is unsound if they are the majority.", "By our own rule, a cell is partly crystallised if its cations' strongest Bragg peak is over half a perfect crystal's. Glassy ones have 0.15 to 0.4 of it, and some lie between.", "The hybrid's gaps of these glasses can miss those of real films by about 2 eV either way. Silica's is 9.9 eV against a measured 8.9 (Afanas'ev and Stesmans, 2000).", "The quick quench leaves defects in some films, such as molecules of water, or silicon with under four anions."], "against_photoemission": "This very pair wasn't compared. In the check's Al₀.₅₇Hf₀.₄₃O₁.₇₂ on multilayer MoS₂, the barrier for holes is 0.18 eV below one group's measured value. This design may miss by another amount.", "this_stack": {"electron_barrier_ev": 2.996, "hole_barrier_ev": 1.558, "r2scan_gap_at_one_k_point_ev": 2.129}, "mean_of_all_stacks": {"electron_barrier_ev": 2.344, "hole_barrier_ev": 2.21, "percent_with_a_gap": 100.0}, "partly_crystallised": false, "strongest_bragg_peak_of_the_cations": 0.378, "closest_pair_across_without_hydrogen": {"atoms": "S–O", "angstrom": 2.88}, "hydrogens_on_no_anion": 0, "oxygens_with_two_or_more_hydrogens": 0, "quench_ps": 13.8, "structure_from_learned_potential": {"lattice_angstrom": [[11.0, 0.0, 0.0], [-5.5, 9.526, 0.0], [0.0, 0.0, 24.896]], "sites_fractional": [["Mo", 0.1693, 0.6491, 0.0572], ["S", 0.8352, 0.314, 0.9947], ["S", 0.8349, 0.3136, 0.1195], ["Mo", 0.3357, 0.9812, 0.0567], ["S", 0.0026, 0.6482, 0.995], ["S", 0.0024, 0.6485, 0.1197], ["Mo", 0.1692, 0.1472, 0.0567], ["S", 0.8373, 0.8152, 0.9939], ["S", 0.8346, 0.8143, 0.1188], ["Mo", 0.337, 0.4796, 0.0558], ["S", 0.0031, 0.1482, 0.9943], ["S", 0.0021, 0.1468, 0.1191], ["Mo", 0.5025, 0.8138, 0.0559], ["S", 0.1692, 0.4814, 0.9955], ["S", 0.1704, 0.4812, 0.1187], ["Mo", 0.502, 0.3132, 0.0568], ["S", 0.1691, 0.981, 0.9944], ["S", 0.1694, 0.9816, 0.1192], ["Mo", 0.6697, 0.6471, 0.0556], ["S", 0.336, 0.3126, 0.9939], ["S", 0.3358, 0.3142, 0.119], ["Mo", 0.8362, 0.9811, 0.0563], ["S", 0.5028, 0.6471, 0.9929], ["S", 0.5027, 0.6455, 0.117], ["Mo", 0.6687, 0.1474, 0.0568], ["S", 0.3347, 0.8144, 0.9942], ["S", 0.3373, 0.8154, 0.1191], ["Mo", 0.8355, 0.4806, 0.0571], ["S", 0.5024, 0.1474, 0.9944], ["S", 0.5023, 0.1473, 0.1191], ["Mo", 0.0026, 0.815, 0.057], ["S", 0.6689, 0.4791, 0.9942], ["S", 0.6684, 0.4813, 0.119], ["Mo", 0.0012, 0.3129, 0.0571], ["S", 0.6698, 0.9819, 0.9938], ["S", 0.6692, 0.9808, 0.1184], ["Hf", 0.2176, 0.664, 0.6948], ["Hf", 0.5197, 0.8345, 0.5878], ["O", 0.4455, 0.6212, 0.5881], ["Al", 0.5893, 0.3472, 0.6181], ["O", 0.9737, 0.5325, 0.5936], ["O", 0.5185, 0.5624, 0.4365], ["O", 0.0144, 0.1715, 0.6959], ["Hf", 0.8743, 0.4502, 0.5253], ["O", 0.0188, 0.4699, 0.8851], ["Al", 0.0022, 0.2893, 0.6494], ["O", 0.1488, 0.8478, 0.5805], ["Al", 0.2084, 0.0634, 0.6609], ["Hf", 0.8964, 0.9706, 0.6512], ["Al", 0.9838, 0.7047, 0.6001], ["O", 0.1838, 0.7976, 0.7503], ["Al", 0.4679, 0.866, 0.4691], ["O", 0.1812, 0.1954, 0.5035], ["O", 0.3065, 0.9778, 0.6696], ["O", 0.6516, 0.6351, 0.5326], ["O", 0.2954, 0.2083, 0.7037], ["O", 0.2851, 0.8246, 0.4254], ["O", 0.0971, 0.5352, 0.3865], ["O", 0.0258, 0.5233, 0.2932], ["Al", 0.9249, 0.471, 0.3551], ["Al", 0.6584, 0.892, 0.3505], ["O", 0.2683, 0.5546, 0.7478], ["O", 0.0648, 0.257, 0.3167], ["O", 0.5877, 0.7424, 0.7885], ["O", 0.0873, 0.0157, 0.8065], ["O", 0.9567, 0.7372, 0.2663], ["O", 0.8409, 0.2951, 0.3676], ["Al", 0.9076, 0.4797, 0.6583], ["O", 0.7661, 0.8933, 0.7207], ["O", 0.6664, 0.31, 0.7908], ["O", 0.2772, 0.4339, 0.3911], ["Hf", 0.1763, 0.9473, 0.409], ["O", 0.3459, 0.6542, 0.4626], ["O", 0.9888, 0.2061, 0.4462], ["Hf", 0.6513, 0.4677, 0.4202], ["Al", 0.0947, 0.7063, 0.2887], ["O", 0.0941, 0.782, 0.3516], ["O", 0.3661, 0.6541, 0.3351], ["O", 0.1445, 0.3412, 0.5949], ["O", 0.5816, 0.616, 0.6931], ["Al", 0.0263, 0.7913, 0.7272], ["Hf", 0.652, 0.6343, 0.6196], ["O", 0.106, 0.066, 0.6075], ["Al", 0.7014, 0.7118, 0.7444], ["O", 0.0499, 0.557, 0.4891], ["Hf", 0.8381, 0.7755, 0.4991], ["O", 0.3017, 0.5413, 0.8499], ["O", 0.8279, 0.5601, 0.8779], ["O", 0.888, 0.6501, 0.5352], ["O", 0.7551, 0.3748, 0.4532], ["O", 0.0181, 0.6728, 0.6747], ["O", 0.3487, 0.4471, 0.5138], ["Hf", 0.331, 0.3271, 0.4494], ["O", 0.5857, 0.065, 0.4582], ["O", 0.3228, 0.7619, 0.6275], ["O", 0.5223, 0.8277, 0.4012], ["O", 0.6273, 0.0001, 0.8186], ["O", 0.4153, 0.9137, 0.5339], ["O", 0.9685, 0.515, 0.7782], ["O", 0.2771, 0.7863, 0.2763], ["O", 0.2755, 0.5356, 0.2504], ["O", 0.7138, 0.7768, 0.3285], ["Hf", 0.8665, 0.7441, 0.3471], ["Hf", 0.1317, 0.1778, 0.7599], ["O", 0.4364, 0.0946, 0.7736], ["O", 0.4716, 0.4093, 0.6097], ["O", 0.9917, 0.9387, 0.3746], ["Al", 0.6149, 0.1351, 0.7853], ["O", 0.3143, 0.2181, 0.2768], ["Hf", 0.4995, 0.1521, 0.5112], ["Hf", 0.7934, 0.1996, 0.4359], ["Al", 0.3351, 0.9301, 0.6019], ["O", 0.3369, 0.3313, 0.7881], ["Hf", 0.1716, 0.459, 0.325], ["O", 0.8596, 0.7053, 0.7591], ["Al", 0.416, 0.6202, 0.4008], ["O", 0.2199, 0.1603, 0.3891], ["O", 0.6035, 0.5045, 0.7794], ["O", 0.0531, 0.8672, 0.4727], ["O", 0.0559, 0.278, 0.8016], ["Hf", 0.8001, 0.5194, 0.8025], ["Hf", 0.3798, 0.8725, 0.3484], ["O", 0.668, 0.083, 0.7277], ["O", 0.4951, 0.35, 0.3719], ["O", 0.5046, 0.3263, 0.4759], ["O", 0.5742, 0.8153, 0.5092], ["Al", 0.3501, 0.9417, 0.7341], ["Hf", 0.0028, 0.1871, 0.5362], ["Hf", 0.416, 0.5468, 0.7914], ["O", 0.3603, 0.1007, 0.5739], ["Hf", 0.1596, 0.0109, 0.5341], ["O", 0.5624, 0.2489, 0.6782], ["Al", 0.3311, 0.4321, 0.584], ["O", 0.5195, 0.7604, 0.2139], ["O", 0.793, 0.0379, 0.3824], ["Hf", 0.4816, 0.2971, 0.7476], ["Hf", 0.1068, 0.4689, 0.8155], ["Hf", 0.0078, 0.1293, 0.3773], ["O", 0.5504, 0.0182, 0.6211], ["O", 0.0704, 0.4671, 0.6761], ["O", 0.8944, 0.1273, 0.6068], ["O", 0.8741, 0.7787, 0.6227], ["O", 0.6908, 0.846, 0.6184], ["O", 0.9312, 0.9759, 0.5261], ["O", 0.7436, 0.5029, 0.6411], ["O", 0.8287, 0.2935, 0.6563], ["Al", 0.4932, 0.6225, 0.5061], ["Al", 0.4031, 0.7216, 0.2649], ["Al", 0.6151, 0.9007, 0.7509], ["O", 0.8055, 0.5333, 0.3562], ["O", 0.3096, 0.0636, 0.4707], ["O", 0.5449, 0.9092, 0.3038], ["Al", 0.3628, 0.2029, 0.3401], ["O", 0.8685, 0.2601, 0.5161], ["Al", 0.6567, 0.1534, 0.6654], ["O", 0.0558, 0.9546, 0.7025], ["O", 0.7908, 0.6903, 0.4254], ["O", 0.4345, 0.8416, 0.7299], ["O", 0.6501, 0.2995, 0.561], ["Al", 0.1809, 0.6361, 0.4447], ["O", 0.3618, 0.0421, 0.3535], ["H", 0.9071, 0.7058, 0.2327], ["H", 0.3657, 0.2297, 0.2444], ["H", 0.5953, 0.8553, 0.2119], ["H", 0.2432, 0.4985, 0.2148], ["H", 0.0839, 0.0174, 0.845], ["H", 0.5939, 0.9515, 0.8521], ["H", 0.068, 0.4701, 0.9172], ["H", 0.8985, 0.5407, 0.8932]]}, "structure_after_r2scan": {"lattice_angstrom": [[11.0, 0.0, 0.0], [-5.5, 9.526, 0.0], [0.0, 0.0, 24.896]], "sites_fractional": [["Mo", 0.1657, 0.6065, 0.0565], ["S", 0.8323, 0.2731, 0.9932], ["S", 0.8317, 0.2718, 0.1189], ["Mo", 0.3322, 0.9387, 0.0561], ["S", 0.9989, 0.6073, 0.9945], ["S", 0.9989, 0.6061, 0.1195], ["Mo", 0.1656, 0.1059, 0.0561], ["S", 0.8329, 0.7725, 0.9932], ["S", 0.831, 0.7721, 0.1189], ["Mo", 0.3332, 0.4388, 0.0554], ["S", 0.9992, 0.106, 0.9932], ["S", 0.9986, 0.1054, 0.1188], ["Mo", 0.4986, 0.7715, 0.0556], ["S", 0.1654, 0.4391, 0.9939], ["S", 0.1664, 0.4388, 0.1185], ["Mo", 0.4989, 0.2722, 0.056], ["S", 0.1652, 0.9388, 0.9935], ["S", 0.1663, 0.9398, 0.1191], ["Mo", 0.6653, 0.6053, 0.0556], ["S", 0.3324, 0.2716, 0.993], ["S", 0.3327, 0.2728, 0.1187], ["Mo", 0.8325, 0.9392, 0.0558], ["S", 0.4993, 0.6054, 0.9924], ["S", 0.4985, 0.6045, 0.1178], ["Mo", 0.6657, 0.1061, 0.0557], ["S", 0.3314, 0.7719, 0.9931], ["S", 0.3332, 0.7726, 0.1188], ["Mo", 0.8321, 0.4391, 0.0564], ["S", 0.4985, 0.1054, 0.9931], ["S", 0.4992, 0.1056, 0.1186], ["Mo", 0.9989, 0.7731, 0.0567], ["S", 0.6656, 0.4384, 0.9932], ["S", 0.6651, 0.4391, 0.1188], ["Mo", 0.9981, 0.2718, 0.0561], ["S", 0.6656, 0.939, 0.9929], ["S", 0.6655, 0.9392, 0.1178], ["Hf", 0.218, 0.6774, 0.6948], ["Hf", 0.5209, 0.8469, 0.5873], ["O", 0.4467, 0.6337, 0.5873], ["Al", 0.5908, 0.3601, 0.6183], ["O", 0.974, 0.5437, 0.5942], ["O", 0.5198, 0.5749, 0.4365], ["O", 0.0162, 0.1843, 0.6961], ["Hf", 0.8756, 0.4608, 0.526], ["O", 0.0228, 0.4814, 0.8856], ["Al", 0.0031, 0.3018, 0.6496], ["O", 0.1496, 0.8592, 0.581], ["Al", 0.2089, 0.0749, 0.6609], ["Hf", 0.8968, 0.9823, 0.651], ["Al", 0.9843, 0.7155, 0.6001], ["O", 0.1834, 0.8103, 0.7511], ["Al", 0.4695, 0.8784, 0.4687], ["O", 0.1827, 0.2068, 0.5039], ["O", 0.3063, 0.9886, 0.67], ["O", 0.6523, 0.6462, 0.5325], ["O", 0.2965, 0.2198, 0.7036], ["O", 0.2861, 0.836, 0.4251], ["O", 0.0965, 0.5461, 0.3872], ["O", 0.025, 0.5339, 0.2937], ["Al", 0.9245, 0.4821, 0.3554], ["Al", 0.6587, 0.903, 0.35], ["O", 0.2665, 0.5664, 0.7487], ["O", 0.0636, 0.2671, 0.3168], ["O", 0.5878, 0.7541, 0.7888], ["O", 0.0909, 0.0264, 0.8057], ["O", 0.9574, 0.7486, 0.2664], ["O", 0.8405, 0.3062, 0.3677], ["Al", 0.9088, 0.4918, 0.6592], ["O", 0.7659, 0.9047, 0.7207], ["O", 0.6668, 0.322, 0.7916], ["O", 0.2777, 0.4445, 0.3914], ["Hf", 0.1776, 0.9588, 0.4094], ["O", 0.3474, 0.6665, 0.4623], ["O", 0.9907, 0.217, 0.4458], ["Hf", 0.6522, 0.4796, 0.4213], ["Al", 0.0948, 0.7169, 0.2886], ["O", 0.0965, 0.793, 0.3516], ["O", 0.365, 0.6633, 0.3354], ["O", 0.1452, 0.3537, 0.5948], ["O", 0.5809, 0.6301, 0.6927], ["Al", 0.0265, 0.8036, 0.7277], ["Hf", 0.6534, 0.647, 0.6196], ["O", 0.1082, 0.0794, 0.6073], ["Al", 0.7011, 0.7224, 0.7448], ["O", 0.052, 0.5676, 0.49], ["Hf", 0.8393, 0.7872, 0.4995], ["O", 0.3015, 0.5508, 0.8501], ["O", 0.8314, 0.5688, 0.8783], ["O", 0.8882, 0.6605, 0.535], ["O", 0.7562, 0.3865, 0.4539], ["O", 0.0191, 0.6855, 0.6751], ["O", 0.3499, 0.4591, 0.5138], ["Hf", 0.3318, 0.3377, 0.4499], ["O", 0.5868, 0.0765, 0.4579], ["O", 0.3237, 0.7732, 0.6274], ["O", 0.5224, 0.8402, 0.4003], ["O", 0.6279, 0.012, 0.8185], ["O", 0.4166, 0.9261, 0.5335], ["O", 0.9678, 0.5261, 0.7782], ["O", 0.2768, 0.7951, 0.2754], ["O", 0.2732, 0.5441, 0.2508], ["O", 0.7159, 0.7892, 0.3282], ["Hf", 0.8669, 0.7555, 0.3476], ["Hf", 0.1331, 0.1899, 0.7598], ["O", 0.4367, 0.1064, 0.7739], ["O", 0.4731, 0.4221, 0.6095], ["O", 0.9928, 0.9491, 0.375], ["Al", 0.6152, 0.1471, 0.7854], ["O", 0.3166, 0.2301, 0.2773], ["Hf", 0.5013, 0.1634, 0.5114], ["Hf", 0.7949, 0.2114, 0.4361], ["Al", 0.3366, 0.9413, 0.6024], ["O", 0.3371, 0.3432, 0.7877], ["Hf", 0.1705, 0.4688, 0.3256], ["O", 0.8601, 0.7175, 0.7596], ["Al", 0.4159, 0.6307, 0.4007], ["O", 0.2206, 0.1712, 0.3891], ["O", 0.6045, 0.5171, 0.7787], ["O", 0.0543, 0.88, 0.4729], ["O", 0.0576, 0.2892, 0.8021], ["Hf", 0.8007, 0.5314, 0.8026], ["Hf", 0.3791, 0.883, 0.3478], ["O", 0.6658, 0.0939, 0.7274], ["O", 0.496, 0.3615, 0.373], ["O", 0.506, 0.339, 0.477], ["O", 0.5761, 0.8276, 0.5085], ["Al", 0.35, 0.9532, 0.7346], ["Hf", 0.0046, 0.1985, 0.5366], ["Hf", 0.4159, 0.5584, 0.7912], ["O", 0.362, 0.1118, 0.574], ["Hf", 0.1623, 0.0227, 0.5343], ["O", 0.5631, 0.2612, 0.6784], ["Al", 0.3317, 0.4443, 0.5841], ["O", 0.5204, 0.7572, 0.2148], ["O", 0.7933, 0.0492, 0.3818], ["Hf", 0.4821, 0.3085, 0.7478], ["Hf", 0.1082, 0.4801, 0.8148], ["Hf", 0.0076, 0.1393, 0.3773], ["O", 0.5496, 0.0299, 0.621], ["O", 0.0725, 0.4796, 0.6763], ["O", 0.8957, 0.14, 0.6071], ["O", 0.875, 0.7903, 0.6221], ["O", 0.6919, 0.8587, 0.6179], ["O", 0.932, 0.9872, 0.5267], ["O", 0.7449, 0.5156, 0.6414], ["O", 0.8296, 0.3054, 0.657], ["Al", 0.4941, 0.6347, 0.5062], ["Al", 0.4041, 0.7307, 0.2653], ["Al", 0.6149, 0.912, 0.7509], ["O", 0.8054, 0.5443, 0.3569], ["O", 0.3119, 0.0762, 0.4706], ["O", 0.5431, 0.9149, 0.3023], ["Al", 0.3643, 0.215, 0.3408], ["O", 0.87, 0.2712, 0.5161], ["Al", 0.6571, 0.1654, 0.6651], ["O", 0.0558, 0.966, 0.702], ["O", 0.7921, 0.7022, 0.4258], ["O", 0.4333, 0.8519, 0.7303], ["O", 0.6514, 0.3106, 0.5616], ["Al", 0.1816, 0.6471, 0.4452], ["O", 0.3639, 0.0541, 0.3536], ["H", 0.9061, 0.7184, 0.2332], ["H", 0.3778, 0.2699, 0.2472], ["H", 0.6049, 0.8466, 0.2168], ["H", 0.2425, 0.5032, 0.2158], ["H", 0.0871, 0.0267, 0.8442], ["H", 0.5979, 0.9638, 0.8521], ["H", 0.0736, 0.4784, 0.9167], ["H", 0.902, 0.5467, 0.8922]]}, "definitions": "The barrier for holes is the channel's valence edge less the insulator's, and that for electrons is the insulator's conduction edge less the channel's. By our own rule, the glass's valence edge passes over one filled level for every 20 anions, which in oxides usually puts it 0.2 to 0.7 eV under the highest, and with nitrogen can put it further. Its conduction edge passes over up to as many empty levels that are spread over fewer than ten atoms.", "run_times": ["r²SCAN and HSE06 on the channel in our DFT code, 2 runs (3 to 12 atoms): 8 to 30 s each on 16 vCPUs (AMD EPYC, Intel Xeon).", "melt, quench and vibrations of the glass with PET-MAD, 6 runs (110 atoms): 1,183 to 3,055 s each on 4 vCPUs (AMD EPYC, Intel Xeon).", "r²SCAN relaxation of the glass in our DFT code, 6 runs (110 atoms): 103 to 421 s each on 16 vCPUs (AMD EPYC, Intel Xeon).", "levels of the glass in our DFT code, once with HSE06 and twice with dielectric-dependent PBE0, 6 runs (110 atoms): 289 to 497 s each on 16 vCPUs (AMD EPYC).", "melt and quench of the film with PET-MAD, 16 runs (133 atoms): 1,150 to 2,644 s each on 4 vCPUs (AMD EPYC, Intel Xeon).", "relaxation of the sheet on the film with PET-MAD and D3, 16 runs (169 atoms): 269 to 745 s each on 4 vCPUs (AMD EPYC, Intel Xeon).", "r²SCAN+rVV10 relaxation of the stack in our DFT code, 16 runs (169 atoms): 70 to 185 s each on 16 vCPUs (AMD EPYC, Intel Xeon)."]}